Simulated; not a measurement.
{"formula": "SrCa8Mg2", "space_group": "C2/m", "property": "relaxed structure and formation energy", "method": {"name": "r²SCAN", "program": "dft", "known_error": "On alloys and other crystals with few anions or none in our tests, it missed measured formation enthalpies by 0.05 eV per atom and volumes by 1.5% on average. Its competing phases and elements may have used any of our builds. Put on one zero, their energies agreed within 0.13 meV per atom in nine of ten, but about one magnetic run in fifty ended in another state."}, "notes": ["A learned potential took the relaxation's first steps, and DFT finished it. No distortion of lower symmetry was looked for, except any that an order of spins or orbitals brings, so the crystal may be unstable against one.", "The states at the Fermi level are averaged over about 0.1 eV.", "A label such as Ca1 counts that element's sites, in the structure's order."], "values": {"formation_energy_eV_per_atom": null, "cohesive_energy_eV_per_atom": 1.94, "band_gap_eV": 0.0, "states_at_fermi_level_per_eV_per_atom": 0.8, "unenhanced_sommerfeld_coefficient_mJ_per_K2_per_mol_of_atoms": 1.88, "density_g_per_cm3": 1.66, "volume_Å3_per_atom": 41.47, "magnetic_order": "antiferromagnetic", "kind_of_order_is_decided_in_this_method": true, "net_moment_μB_per_formula_unit": 0.0, "dimensions_of_bonding": 3, "is_polar": false, "nearest_neighbours_Å": {"Ca–Mg": 3.3, "Sr–Ca": 4.02}, "neighbours": {"Sr": "14 Ca at 4.02 to 4.33 Å", "Ca1": "2 Mg at 3.36 and 3.50 Å (151° apart), 11 Ca at 3.91 to 4.40 Å and 1 Sr at 4.02 Å [2 more Mg at 4.07 Å]", "Ca2": "1 Mg at 3.30 Å, 8 Ca at 3.63 to 4.26 Å and 2 Sr at 4.07 Å", "Ca3": "2 Mg at 3.44 and 3.52 Å, 8 Ca at 3.62 to 4.40 Å and 2 Sr at 4.17 and 4.33 Å", "Mg": "7 Ca at 3.30 to 3.52 Å"}, "shortest_distances_of_other_pairs_Å": {"Mg–Mg": 3.96}, "energy_above_hull_meV_per_atom": null}, "structure": {"cell": {"a": 18.997, "b": 7.289, "c": 6.647, "beta": 97.58}, "sites": [["Sr", "2a", 0, 0, 0], ["Ca", "4i", 0.213, 0, 0.1112], ["Ca", "4i", 0.4036, 0, 0.9498], ["Ca", "8j", 0.1028, 0.248, 0.5535], ["Mg", "4i", 0.2583, 0, 0.6175]], "relaxed_in": "r²SCAN", "before_relaxation": {"source": "a calculated one from the Alexandria database", "space_group": "C2/m", "cell": {"a": 18.508, "b": 7.229, "c": 6.681, "beta": 92.79}, "sites": [["Sr", "2a", 0, 0, 0], ["Ca", "4i", 0.2134, 0, 0.1267], ["Ca", "4i", 0.4056, 0, 0.9203], ["Ca", "8j", 0.102, 0.2499, 0.5713], ["Mg", "4i", 0.2573, 0, 0.6275]]}}, "notes_on_the_results": {"notes": ["The energy above the hull has no value, since the competing phases weren't searched for spins that no one atom holds, which could lower them too. Nor were the elements, so the formation energy, which such spins could change by much of its size, has no value either.", "The spin density's absolute value adds up to 3.88 μB per formula unit, and the moments within atomic spheres, without their signs, to 0.07. Before it's relaxed, this state lies 10.0 meV per atom below the one without spin. Another pattern of the spins is too close in energy to rank, so the pattern is in doubt, and with it the bands near the Fermi level. DFT often gives a metal weak moments that the real one lacks, so this one's may not be real.", "In a separate calculation of its elastic constants, without spin, a strained cell relaxed to 12 meV per atom below this state, so the crystal would distort."]}, "run_times": {"relaxation_and_ground_state": ["The learned potential PET-MAD, first guess at the structure, which DFT may not use (11 atoms): 11 s on 4 vCPUs (Intel Xeon).", "r²SCAN single point, 4 runs (11 atoms): from 15 s (75 k-points, light settings) to 51 s (24 k-points, spin-polarised) on 4 vCPUs (Intel Xeon), summing to 1.8 min.", "r²SCAN single point, 7 runs (spin-polarised, light settings): from 21 s (11 atoms, 75 k-points) to 97 s (22 atoms, 50 k-points) on 16 vCPUs, summing to 5.2 min.", "r²SCAN relaxation, 2 runs (11 atoms): 16 s (192 k-points, 4 steps) and 2.9 min (90 k-points, spin-polarised, 9 steps) on 16 vCPUs (Intel Xeon).", "r²SCAN single point, 19 runs: from 18 s (11 atoms, 48 k-points, light settings) to 15 min (11 atoms, 192 k-points, spin-polarised) on 4 vCPUs (Intel Xeon), summing to 1.7 h.", "r²SCAN relaxation (11 atoms, 90 k-points, spin-polarised, 7 steps): 19 min on 4 vCPUs (Intel Xeon).", "r²SCAN relaxation (11 atoms, 192 k-points, spin-polarised, 5 steps): 3.6 min on 16 vCPUs (Intel Xeon).", "r²SCAN single point with band energies (11 atoms, 192 k-points, bands at 157 k-points, spin-polarised): 13 min on 4 vCPUs (Intel Xeon).", "Together these used 12 vCPU-hours."]}}